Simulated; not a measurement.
{"formula": "C14H10BrNS", "space_group": "P-1", "property": "refractive index and optical absorption", "method": {"name": "r²SCAN+rVV10 by independent particles, moved to HSE06's gap, without excitons, local fields, phonons or spin–orbit coupling", "program": "dft", "known_error": "In our tests on three crystals of molecules or rare-gas atoms the refractive index was 6 to 9% too high, partly because their relaxed cells are denser than the measured ones."}, "notes": ["Local fields, which are strong in a molecule or a molecular ion, would lower the index most along its bonds, and can halve the birefringence.", "The onsets rest on HSE06's gap, which is too narrow in such crystals, and leave out excitons, which lower a real edge and so take back much of that error, or reverse it. In our two tests, that gap lay 0.3 and 0.4 eV above the measured edge of absorption.", "Coordinates of k are in the reciprocal axes of the conventional cell.", "The remaining notes are on the crystal's structure and ground state.", "In a crystal of molecules, the gap in r²SCAN+rVV10 was typically 35 to 45% narrower than by G₀W₀ in our tests."], "values": {"refractive_index_at_long_wavelengths": 1.89, "electronic_permittivity": 3.56, "refractive_index_at_589_nm": 1.95, "refractive_index_at_589_nm_by_polarisation": {"at 20° from b": 1.81, "at 30° from c": 1.99, "at 27° from a": 2.04}, "birefringence_at_long_wavelengths": 0.199, "birefringence_at_589_nm": 0.23, "abbe_number": 19, "onset_of_direct_absorption_at_1_per_μm_eV": 4.25, "onset_above_band_gap_eV": 0.03, "onset_of_direct_absorption_at_10_per_μm_eV": 4.32, "direct_absorption_at_589_nm_per_μm": 0, "efficiency_of_an_ideal_solar_cell_0.5_μm_thick_by_direct_absorption_percent": 0.0}, "structure": {"cell": {"a": 6.589, "b": 9.152, "c": 9.743, "alpha": 82.27, "beta": 84.64, "gamma": 89.63}, "sites": [["C", "2i", 0.009, 0.1232, 0.2388], ["C", "2i", 0.0092, 0.2136, 0.4578], ["C", "2i", 0.1127, 0.1886, 0.3324], ["C", "2i", 0.1949, 0.8242, 0.5097], ["C", "2i", 0.196, 0.9156, 0.7319], ["C", "2i", 0.2757, 0.4082, 0.9311], ["C", "2i", 0.2857, 0.5141, 0.8147], ["C", "2i", 0.2964, 0.8876, 0.606], ["C", "2i", 0.3094, 0.9806, 0.8375], ["C", "2i", 0.3724, 0.8616, 0.9458], ["C", "2i", 0.3707, 0.5593, 0.2599], ["C", "2i", 0.3814, 0.6662, 0.1435], ["C", "2i", 0.4427, 0.3158, 0.9524], ["C", "2i", 0.4604, 0.5295, 0.7201], ["H", "2i", 0.0927, 0.1044, 0.1416], ["H", "2i", 0.142, 0.3952, 1.0056], ["H", "2i", 0.1573, 0.5863, 0.7957], ["H", "2i", 0.2136, 0.061, 0.886], ["H", "2i", 0.2709, 0.2202, 0.3053], ["H", "2i", 0.2744, 0.8036, 0.4117], ["H", "2i", 0.2355, 0.5453, 0.3329], ["H", "2i", 0.4473, 0.0377, 0.7871], ["H", "2i", 0.4572, 0.9144, 0.583], ["H", "2i", 0.4641, 0.612, 0.6292], ["N", "2i", 0.4534, 0.2045, 0.0618], ["S", "2i", 0.2018, 0.7948, 0.0891], ["Br", "2i", 0.151, 0.3047, 0.5856]], "relaxed_in": "r²SCAN+rVV10", "starting_structure": "a measured one from the Crystallography Open Database"}, "ground_state": {"method": "r²SCAN+rVV10", "program": "dft", "energy_above_hull_meV_per_atom": 225, "magnetic_order": "none"}, "notes_on_the_results": {"notes": ["Every transition is moved up by 0.73 eV, which makes the least direct gap 4.23 eV, as in HSE06. That is also its band gap, to within 0.02 eV.", "The transition across r²SCAN+rVV10's least direct gap, at the zone-boundary point k = (0, 0, 0.5), is forbidden or nearly so: its Kane energy 2|p|²/m is under 0.01 eV. The first transition at that point whose mean Kane energy is 1 eV or more lies 0.09 eV higher. But absorption is strong just above that gap, so the transition across the least direct gap doesn't describe the edge.", "Some polarisation reaches 1 per μm at 4.24 eV, and at 4.40 eV all of them do, a spread of 0.17 eV. The first polarisation lies at 48° from b and the last at 48° from a, 86° apart.", "Up to 11 eV, the mean ε₂, smoothed by 0.1 eV, has peaks of 3.9 at 4.7 eV, 4.6 at 5.8 eV, 2.0 at 7.3 eV and 2.1 at 8.8 eV."]}, "run_times": {"this_property": ["HSE06 single point with band energies (54 atoms, 12 k-points, bands at 6 k-points): 27 s on 16 vCPUs (Intel Xeon).", "r²SCAN+rVV10 single point with independent-particle optics (54 atoms, 36 k-points, 18-point k-mesh for the optics, 220 bands, k·p interpolation between the k-points): 37 s on 16 vCPUs (AMD EPYC).", "r²SCAN+rVV10 single point with independent-particle optics (54 atoms, 36 k-points, 1 k-point for the optics, 84 empty bands): 37 s on 16 vCPUs (AMD EPYC).", "Together these used 27 vCPU-minutes."]}}